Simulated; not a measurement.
{"formula": "Cs2LiTbCl6", "space_group": "Fm-3m", "property": "effective masses", "method": {"name": "r²SCAN+rVV10 without spin–orbit coupling or phonons, as the bare bands' conductivity masses, averaged over each edge's carriers at 300 K", "program": "Our DFT code and BoltzTraP2 26.3.1", "known_error": "We have no test with 4f electrons in the core, and in our tests against HSE06 with spin–orbit coupling, r²SCAN's mean masses were 8% off for the electrons of 12 semiconductors and 13% off for the holes of nine, which were mostly too light."}, "notes": ["The distance to the next band is the least at one k-point, among the states within 0.1 eV of the edge.", "Real 4f levels, which are left out, can lie within the gap, and then take the place of a band edge.", "Spin–orbit coupling splits a degenerate valence top, and in our tests on nine cubic crystals made the holes' density-of-states mass 1.8 times lighter.", "The remaining notes are on the crystal's structure and ground state.", "Tb is calculated as trivalent, with its 4f electrons held in the core, so their moment and levels are left out. Its PAW file is pslibrary's, regenerated with an added f projector that was set by agreement with VASP.", "The gap in r²SCAN+rVV10 is usually too narrow, but the 4f levels that are left out, above all Pr's and Tb's, can really lie inside a wide gap, and make the real one narrower still."], "structure": {"cell": {"a": 10.401}, "sites": [["Cs", "8c", 0.25, 0.25, 0.25], ["Li", "4a", 0, 0, 0], ["Tb", "4b", 0.5, 0.5, 0.5], ["Cl", "24e", 0.2468, 0, 0]], "relaxed_in": "r²SCAN+rVV10", "starting_structure": "a calculated one from the Materials Project"}, "values": {"electron_mass_mₑ": 1.5, "electron_density_of_states_mass_mₑ": 3.3, "effective_density_of_conduction_states_at_300_K_per_cm3": 1.5e+20, "conduction_bottom_at": "Γ", "distance_to_the_next_conduction_band_eV": 0.0, "hole_mass_mₑ": 2.1, "hole_density_of_states_mass_mₑ": 8.2, "effective_density_of_valence_states_at_300_K_per_cm3": 5.8e+20, "valence_top_at": "Γ", "distance_to_the_next_valence_band_eV": 0.0}, "ground_state": {"method": "r²SCAN+rVV10", "program": "our DFT code", "energy_above_hull_meV_per_atom": 0, "magnetic_order_without_4f_moments": "none"}, "notes_on_the_results": {"notes": ["Three bands meet at the conduction bottom, to within 5 meV.", "Three bands meet at the valence top, to within 5 meV."]}, "run_times": {"this_property": ["Our DFT code, r²SCAN+rVV10 single point with band energies, 2 runs (10 atoms, 3×3×3 k-mesh): 11 s (bands at 16 k-points) and 14 s (bands at 37 k-points) on 4 vCPUs (Intel Xeon).", "Our DFT code, r²SCAN+rVV10 single point with band energies, 4 runs (10 atoms, 3×3×3 k-mesh): from 6 s (bands at 149 k-points) to 20 s (bands at 320 k-points) on 16 vCPUs (Intel Xeon), summing to 50 s.", "BoltzTraP2, band interpolation and Boltzmann transport (10 atoms, 9 bands, 258 irreducible k-points): 14 s on 4 vCPUs (AMD EPYC).", "Together these used 16 vCPU-minutes."]}}